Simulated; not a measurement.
{"formula": "CuGaI4", "space_group": "I-4", "property": "lattice thermal conductivity", "of": {"temperature_K": 300}, "method": {"name": "the phonons' Boltzmann equation with three-phonon, four-phonon and isotope scattering, and wave-like tunnelling between branches, on forces from r²SCAN+rVV10", "program": "The DFT code, phono3py 4.13 and FourPhonon 1.3, with our own scripts for the force constants", "known_error": "In our test of r²SCAN near 300 K on 44 crystals that are bonded in three dimensions, it lay typically 13% above single crystals' measured values and 50% above polycrystals', and one in ten was off by a factor of 2."}, "notes": ["The conductivity is a mean over directions, for the perfect lattice as it is at 0 K, whether or not that survives to this temperature.", "The force constants were fitted to the forces in 244 randomly displaced supercells, with Born charges found by perturbation theory with r²SCAN.", "The strongest bonds set the cubic forces' share, which says little of a loosely held atom.", "The carriers' medians are weighted by the heat that each mode carries, and that of the free path needn't be the product of the other two. These medians follow whichever modes still carry the heat, so more scattering can raise them.", "Branches are counted from the lowest at each wavevector.", "The phonons' mesh has 2,366 wavevectors, and a listed mode's share of the heat is that of all its equivalent wavevectors together. The modes nearest Γ also stand for the longer waves that the mesh misses, so their shares, and those of the lowest frequencies, depend on the mesh. The four-phonon rates are sampled at random, so the lifetime and share of a mode that is scattered mostly that way can be far off.", "Tunnelling between branches is in the conductivity, and is left out of the shares of the heat and of the medians.", "Wavevectors q are in the reciprocal axes of the conventional cell.", "The values leave out spin–orbit coupling.", "The remaining notes are on the crystal's structure and ground state.", "r²SCAN+rVV10 puts Cu's and Ag's filled d levels too high, so such a compound's gap is typically 1 to 2 eV too narrow, and can close.", "With spin–orbit coupling a gap in r²SCAN+rVV10 is usually too narrow, so it needn't be nearer the real one than the gap without."], "values": {"conductivity_W_per_m_K": 0.83, "conductivity_by_axis_W_per_m_K": {"a": 0.68, "b": 0.68, "c": 1.1}, "isotopically_pure_conductivity_W_per_m_K": 0.83, "conductivity_in_100_nm_grains_W_per_m_K": 0.69, "conductivity_by_axis_within_one_100_nm_grain_W_per_m_K": {"a": 0.57, "b": 0.57, "c": 0.93}, "frequency_below_which_heat_is_carried_in_100_nm_grains_cm-1": {"50%": 28, "90%": 57}, "percent_of_heat_by_the_lowest_three_branches_in_100_nm_grains": 77, "lattice_thermal_diffusivity_mm2_per_s": 0.73, "isochoric_heat_capacity_MJ_per_m3_K": 1.14, "heat_carriers": {"median_free_path_nm": 15, "median_speed_km_per_s": 1.3, "median_lifetime_ps": 11, "percent_of_heat_capacity_that_carries_half_the_heat": 2.1}, "frequency_below_which_heat_is_carried_cm-1": {"50%": 26, "90%": 55}, "percent_of_heat_by_frequency_cm-1": {"0 to 10": 10, "10 to 20": 24, "20 to 30": 29, "30 to 40": 17, "40 to 50": 7, "50 to 60": 6, "60 to 70": 4, "over 70": 3}, "percent_of_heat_by_branch": {"1": 35, "2": 24, "3": 22, "4": 4, "5": 2, "6": 4, "7 to 18": 9}, "modes_that_carry_the_most_heat": [{"branch": 3, "at": "q = (1/13, 0, 1/7)", "equivalent_wavevectors": 8, "frequency_cm-1": 15, "speed_km_per_s": 2.5, "lifetime_ps": 20, "percent_of_heat": 1.8}, {"branch": 3, "at": "q = (1/13, 0, 0)", "equivalent_wavevectors": 4, "frequency_cm-1": 9, "speed_km_per_s": 2.0, "lifetime_ps": 46, "percent_of_heat": 1.5}, {"branch": 3, "at": "q = (0, 0, 1/7)", "equivalent_wavevectors": 2, "frequency_cm-1": 10, "speed_km_per_s": 2.3, "lifetime_ps": 72, "percent_of_heat": 1.5}, {"branch": 1, "at": "q = (1/13, 0, 0)", "equivalent_wavevectors": 4, "frequency_cm-1": 6, "speed_km_per_s": 1.3, "lifetime_ps": 92, "percent_of_heat": 1.3}, {"branch": 1, "at": "q = (1/13, 0, 1/7)", "equivalent_wavevectors": 8, "frequency_cm-1": 6, "speed_km_per_s": 1.0, "lifetime_ps": 90, "percent_of_heat": 1.2}, {"branch": 2, "at": "q = (1/13, 0, 0)", "equivalent_wavevectors": 4, "frequency_cm-1": 7, "speed_km_per_s": 1.8, "lifetime_ps": 47, "percent_of_heat": 1.1}, {"branch": 2, "at": "q = (1/13, 0, 1/7)", "equivalent_wavevectors": 8, "frequency_cm-1": 10, "speed_km_per_s": 1.6, "lifetime_ps": 32, "percent_of_heat": 1.1}, {"branch": 1, "at": "q = (1/13, 0, 2/7)", "equivalent_wavevectors": 8, "frequency_cm-1": 12, "speed_km_per_s": 1.8, "lifetime_ps": 32, "percent_of_heat": 1.1}], "heat_capacity_weighted_anharmonic_linewidth_percent_of_frequency": 3.4, "that_linewidth_without_four_phonon_scattering_percent": 1.2, "cubic_forces_at_classical_thermal_displacements_percent_of_harmonic": 22, "four_phonon_percent_of_heat_carrying_phonons_scattering": 19, "tunnelling_percent_of_conductivity": 6}, "structure": {"cell": {"a": 6.07, "c": 11.472}, "sites": [["Cu", "2a", 0, 0, 0], ["Ga", "2c", 0, 0.5, 0.25], ["I", "8g", 0.2439, 0.2492, 0.3772]], "relaxed_in": "r²SCAN+rVV10", "starting_structure": "a measured one from the Crystallography Open Database"}, "ground_state": {"method": "r²SCAN+rVV10", "program": "dft", "energy_above_hull_meV_per_atom": 0, "magnetic_order": "none"}, "notes_on_the_results": {"notes": ["The conductivity would be 29% higher without four-phonon scattering, and 1% lower in the relaxation-time approximation.", "Our own correction for the longest sound waves, which phono3py's mesh samples poorly, gives 6% of the conductivity.", "The grains' walls are taken to scatter every phonon. The conductivity in grains includes 0.05 W/(m K) of tunnelling, which was calculated again with the walls' scattering added to the modes' widths. The values by axis within one grain include tunnelling.", "Tunnelling isn't calculated again for the mean values without four-phonon scattering and with one isotope of each element, but is held at 0.05 W/(m K).", "By the fitted force constants, the lowest optical mode at Γ is 45 cm⁻¹, with 90% of its kinetic energy on I; and the lowest mode of the waves that double the cell, at q = (1/2, 0, 1/2), is 28 cm⁻¹, with 74% of its kinetic energy on I, 14% on Cu and 12% on Ga. Under 40 cm⁻¹ the fit can be off by tens of cm⁻¹, and can hide a weak instability. A mode can be low because its atoms are heavy, so these shares needn't show which atom is held most loosely.", "A separate calculation of its harmonic spectrum, by frozen waves, found no imaginary mode at its own wavevectors."]}, "run_times": {"this_property": ["Drawing of randomly displaced supercells: 1 s on 4 vCPUs (Intel Xeon).", "r²SCAN+rVV10 single point, 148 runs: from 7 s (30 atoms, 6 k-points) to 18 s (30 atoms, 12 k-points) on 16 vCPUs (AMD EPYC), summing to 27 min.", "r²SCAN+rVV10 single point, 100 runs: from 13 s (18 atoms, 9 k-points) to 31 s (24 atoms, 9 k-points) on 4 vCPUs (AMD EPYC), summing to 34 min.", "r²SCAN DFPT permittivity and Born charges with their ground state (6 atoms, 75 k-points, further k-points of its own for the field's response): 23 s on 16 vCPUs (AMD EPYC).", "phono3py and FourPhonon, phonon Boltzmann transport with three-phonon scattering and randomly sampled four-phonon processes, after a fit of force constants to given forces (6 atoms, 2,366 three-phonon q-points): 7.6 min on 16 vCPUs (AMD EPYC).", "Together these used 12 vCPU-hours."]}}